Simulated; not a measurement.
{"formula": "Rb2VI5", "space_group": "Cm", "property": "band gap", "method": {"name": "HSE06, without phonons or spin–orbit coupling, but for the values that name the coupling", "program": "dft", "known_error": "In our tests on 44 magnetic insulators of 3d metals, HSE06 missed the measured gap, mostly an edge of absorption, by 0.7 eV on average, and was usually too wide."}, "notes": ["Whether the gap is direct is judged in the zone of the magnetic cell, which is twice as large as the crystal's primitive cell and folds its bands.", "HSE06 can hold up moments and open a false gap in a compound that is really a metal, as many with one d electron or a mixed valence are.", "That is with the moments along c, and is only an estimate, since a magnet's band edges may be other states in the two methods.", "The remaining notes are on the crystal's structure and ground state.", "r²SCAN+U+rVV10 can choose the wrong magnetic order, or give one to a crystal that really has none."], "caution": "The crystal's structure or ground state is in some doubt; see the notes after the results.", "structure": {"cell": {"a": 10.12, "b": 12.089, "c": 7.614, "beta": 129.84}, "sites": [["Rb", "4b", 0, 0.2381, 0], ["V", "2a", 0.4541, 0, 0.4878], ["I", "2a", 0.1847, 0, 0.4543], ["I", "2a", 0.3333, 0, 0.0544], ["I", "2a", 0.7222, 0, 0.9376], ["I", "4b", 0.4809, 0.2313, 0.4927]], "relaxed_in": "r²SCAN+U+rVV10 (U = 1 eV on V)", "starting_structure": "a calculated one from the Alexandria database"}, "values": {"band_gap_eV": 1.9, "gap_type": "direct", "least_direct_gap_eV": 1.9, "band_gap_with_spin_orbit_eV": 1.84, "sizes_of_the_largest_moments_within_atomic_spheres_μB": {"V": 1.94}}, "ground_state": {"method": "r²SCAN+U+rVV10", "program": "dft", "energy_above_hull_meV_per_atom": 65, "band_gap_eV": 1.05, "band_gap_with_spin_orbit_eV": 0.99, "magnetic_order": "antiferromagnetic"}, "notes_on_the_results": {"notes": ["The gap with spin–orbit coupling is HSE06's, less the 0.06 eV that the coupling takes from the gap in r²SCAN+U+rVV10 on this structure.", "The remaining notes are on the crystal's structure and ground state.", "The crystal's relaxation moved far from the starting structure."]}, "run_times": {"this_property": ["HSE06 single point with band energies (16 atoms, 16 k-points, bands at 5 k-points, spin-polarised): 1.9 min on 32 vCPUs (Intel Xeon)."]}}